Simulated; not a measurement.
{"formula": "NdScO3", "space_group": "Pnma", "property": "the elastic constants, and the bulk, shear and Young's moduli, in HSE06+D3", "method": {"name": "small strains in HSE06, starting from the crystal as relaxed in HSE06+D3", "program": "dft", "run_in": "HSE06+D3", "as_run": ["The DFT code strained the relaxed crystal in HSE06+D3. Its stresses are corrected for a coarse k-mesh by runs of r²SCAN+rVV10."], "in_general": "The crystal is relaxed in HSE06, with D3 dispersion if its ground state is in HSE06+D3 or has layers, chains or molecules, and strained slightly along each independent direction, in its magnetic order. Each cell's atoms are relaxed on a coarse k-mesh, and r²SCAN's change of stress on a fine one corrects for that, except in magnetic, correlated or nearly gapless insulators. The moduli are Hill's means at 0 K. The DFT code relaxes the crystal and each strained cell's atoms, and gives the stresses. Our own scripts combine them and fit the constants.", "caveats": ["Our PAW files hold the 4f electrons of Nd in the core, as those of a trivalent ion, so its 4f moments and levels are left out unless a method treats that shell by name."]}, "notes": ["The DFT code strained the relaxed crystal in HSE06+D3. Its stresses are corrected for a coarse k-mesh by runs of r²SCAN+rVV10."], "structure": {"cell": {"a": 5.744, "b": 7.932, "c": 5.525}, "sites": [["Nd", "4c", 0.0566, 0.25, 0.4845], ["Sc", "4a", 0, 0, 0], ["O", "4c", 0.4605, 0.25, 0.6081], ["O", "8d", 0.2001, 0.5569, 0.6986]], "relaxed_in": "HSE06+D3", "starting_structure": "a measured one from the Crystallography Open Database"}, "values": {"bulk_modulus_in_HSE06+D3_in_GPa": 184, "shear_modulus_in_HSE06+D3_in_GPa": 94, "Young's_modulus_in_HSE06+D3_in_GPa": 241}, "notes_on_the_results": {"notes": ["Elastic constants in GPa (atoms relaxed under strains of about 1%, x along a and y in the plane of a and b): C₁₁ = 304, C₁₂ = 121, C₁₃ = 139, C₂₂ = 285, C₂₃ = 121, C₃₃ = 308, C₄₄ = 95.1, C₅₅ = 92.3, C₆₆ = 113.", "A polycrystal, by Hill's mean: bulk modulus 184 GPa, shear modulus 94.0 GPa, Young's modulus 241 GPa, Poisson's ratio 0.28.", "Held at the hybrid's lattice and not its own, and with its atoms relaxed, r²SCAN+rVV10 gives a bulk modulus of 196 GPa and a shear modulus of 93.3 GPa."]}, "run_times": {"this_calculation": ["r²SCAN+rVV10 relaxation in a fixed cell for the elastic constants, 7 runs (20 atoms, 72 k-points): from 20 s (4 steps) to 34 s (5 steps) on 16 vCPUs (AMD EPYC), summing to 3.2 min.", "HSE06+D3 relaxation in a fixed cell for the elastic constants, 6 runs (20 atoms, 18 k-points): from 63 s (3 steps) to 1.9 min (4 steps) on 16 vCPUs (AMD EPYC), summing to 8.6 min.", "r²SCAN+rVV10 single point for the elastic constants, 9 runs (20 atoms): from 10 s (18 k-points) to 28 s (72 k-points) on 4 vCPUs, summing to 2.6 min.", "r²SCAN+rVV10 single point for the elastic constants, 3 runs (20 atoms, 72 k-points): 5 to 9 s each on 16 vCPUs (AMD EPYC), summing to 20 s.", "Together these used 3.4 vCPU-hours."]}}